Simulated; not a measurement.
{"formula": "ScCo4Zn8", "space_group": "I4/mmm", "property": "magnetic ground state among collinear orders", "method": {"name": "r²SCAN", "program": "dft", "known_error": "On metals of V to Ni other than oxides and halides in our tests, it told rightly whether a magnet has a net moment or is an antiferromagnet in 82 of 96, made strong magnets' net moments 14% too large on average, and gave moments to 13 of 22 that have no magnetic order. Its competing phases and elements may have used any of our builds. Put on one zero, their energies agreed within 0.13 meV per atom in nine of ten, but about one magnetic run in fifty ended in another state."}, "notes": ["The moments are spins alone, and a site's is that within a sphere whose radius is about 0.4 of its atom's shortest bond.", "The polarisation is averaged over about 0.1 eV.", "Moments that are too large can reverse the polarisation's sign, as they do in iron.", "r²SCAN puts the magnetic metals Cr, Fe and Co too low in energy beside many of their compounds, so one that has been made can seem unstable, most of all where that element is among its competing phases.", "In our tests r²SCAN made most magnetic metals' net moments too large, a few by over half. A weak moment can be several times too large, and even a large one may not be real."], "caution": "Some of these results are doubtful; see the notes after them.", "values": {"magnetic_order": "ferromagnetic", "kind_of_order_is_decided_in_this_method": true, "net_moment_μB_per_formula_unit": 5.75, "magnetisation_T": 0.38, "site_moments_μB": {"Sc": 0.03, "Co": 1.54}, "spin_polarisation_at_fermi_level_percent": 6, "list_of_orders": [{"order": "parallel spins", "energy_meV_per_magnetic_atom": 0}, {"order": "spins opposed in none of the Co–Co pairs at 2.43 Å, half at 4.27 Å and all at 6.03 Å", "energy_meV_per_magnetic_atom": 12.4}, {"order": "spins opposed in none of the Co–Co pairs at 2.43 Å, half at 4.27 Å and half at 6.03 Å", "energy_meV_per_magnetic_atom": 18.2}, {"order": "spins opposed in none of the Co–Co pairs at 2.43 Å, all at 4.27 Å and none at 6.03 Å", "energy_meV_per_magnetic_atom": 48}, {"order": "spins opposed in all of the Co–Co pairs at 2.43 Å, all at 4.27 Å and none at 6.03 Å", "energy_meV_per_magnetic_atom": 219}]}, "structure": {"cell": {"a": 8.533, "c": 4.857}, "sites": [["Sc", "2a", 0, 0, 0], ["Co", "8f", 0.25, 0.25, 0.25], ["Zn", "8i", 0.3352, 0, 0], ["Zn", "8j", 0.2789, 0.5, 0]], "relaxed_in": "r²SCAN", "starting_structure": "a calculated one from the Alexandria database"}, "ground_state": {"method": "r²SCAN", "program": "dft", "energy_above_hull_meV_per_atom": 8}, "notes_on_the_results": {"notes": ["By their coarse meshes of k-points, the list's energies can be several meV off.", "This is the lowest state found from 11 collinear starts. The list's distances and energies, per Co, are from rougher runs with fewer k-points, on the structure relaxed from parallel spins. With the two compared states relaxed and with the full k-points, the best other state lies 16.3 meV per Co higher. The list leaves out further states, from +138 up."]}}